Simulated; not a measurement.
{"formula": "GeO2", "space_group": "Ima2", "property": "infrared spectrum", "method": {"name": "r²SCAN, from the harmonic vibrations at Γ and the Born charges", "program": "dft", "known_error": "In our tests of r²SCAN on 200 measured infrared and Raman lines of 41 crystals, half of the frequencies were within 1.6% and nine in ten within 7%, soft ones worst, but no intensity was compared with a measurement."}, "notes": ["By symmetry, the optical modes are 8A2, seen in Raman spectra alone; and 8A1 + 8B1 + 9B2, seen in both Raman and infrared spectra.", "Only a few kinds of bond are examined in naming a mode's motion, so it may also stretch others.", "The lines are at their harmonic, transverse frequencies. Stability away from Γ wasn't calculated. Intensities are areas, averaged over directions and for a mole of the formula as it's written. A relative one has the largest as 100, and is null where symmetry forbids the line. Brackets give the direction of the field that is absorbed. Only the main shares of the kinetic energy are given.", "The remaining notes are on the crystal's structure and ground state.", "The gap in r²SCAN is typically 20 to 30% too narrow, by our tests."], "caution": "Some of these results are doubtful; see the notes after them.", "values": {"infrared_active_lines": 25, "strongest_line_cm-1": 852, "its_intensity_km_per_mol": 465, "total_intensity_km_per_mol": 1740, "highest_polar_longitudinal_frequency_cm-1": 1014, "lines": [{"frequency_cm-1": 79, "symmetry": "B1 (∥ a)", "relative_intensity": 0, "raman_active": true, "kinetic_energy": "Ge 51%, O 49%"}, {"frequency_cm-1": 91, "symmetry": "B2 (∥ b)", "relative_intensity": 0, "raman_active": true, "kinetic_energy": "O 93%"}, {"frequency_cm-1": 102, "symmetry": "A1 (∥ c)", "relative_intensity": 0, "raman_active": true, "kinetic_energy": "O 61%, Ge 39%"}, {"frequency_cm-1": 139, "symmetry": "A2", "relative_intensity": null, "raman_active": true, "kinetic_energy": "Ge 82%, O 18%"}, {"frequency_cm-1": 151, "symmetry": "B1 (∥ a)", "relative_intensity": 0, "raman_active": true, "kinetic_energy": "O 56%, Ge 44%"}, {"frequency_cm-1": 183, "symmetry": "A2", "relative_intensity": null, "raman_active": true, "kinetic_energy": "O 89%"}, {"frequency_cm-1": 204, "symmetry": "B2 (∥ b)", "relative_intensity": 2, "raman_active": true, "kinetic_energy": "O 93%"}, {"frequency_cm-1": 206, "symmetry": "A1 (∥ c)", "relative_intensity": 1, "raman_active": true, "kinetic_energy": "O 88%"}, {"frequency_cm-1": 227, "symmetry": "B1 (∥ a)", "relative_intensity": 10, "raman_active": true, "kinetic_energy": "Ge 57%, O 43%"}, {"frequency_cm-1": 237, "symmetry": "A2", "relative_intensity": null, "raman_active": true, "kinetic_energy": "O 56%, Ge 44%"}, {"frequency_cm-1": 246, "symmetry": "B2 (∥ b)", "relative_intensity": 3, "raman_active": true, "kinetic_energy": "Ge 71%, O 29%"}, {"frequency_cm-1": 271, "symmetry": "B2 (∥ b)", "relative_intensity": 2, "raman_active": true, "kinetic_energy": "O 72%, Ge 28%"}, {"frequency_cm-1": 276, "symmetry": "A2", "relative_intensity": null, "raman_active": true, "kinetic_energy": "Ge 68%, O 32%"}, {"frequency_cm-1": 282, "symmetry": "A1 (∥ c)", "relative_intensity": 16, "raman_active": true, "kinetic_energy": "O 55%, Ge 45%"}, {"frequency_cm-1": 294, "symmetry": "B1 (∥ a)", "relative_intensity": 17, "raman_active": true, "kinetic_energy": "O 76%, Ge 24%"}, {"frequency_cm-1": 316, "symmetry": "A1 (∥ c)", "relative_intensity": 2, "raman_active": true, "kinetic_energy": "O 84%, Ge 16%"}, {"frequency_cm-1": 329, "symmetry": "B2 (∥ b)", "relative_intensity": 0, "raman_active": true, "kinetic_energy": "O 64%, Ge 36%"}, {"frequency_cm-1": 452, "symmetry": "A1 (∥ c)", "relative_intensity": 0, "raman_active": true, "kinetic_energy": "O 88%"}, {"frequency_cm-1": 482, "symmetry": "A2", "relative_intensity": null, "raman_active": true, "kinetic_energy": "O 55%, Ge 45%"}, {"frequency_cm-1": 485, "symmetry": "B1 (∥ a)", "relative_intensity": 3, "raman_active": true, "kinetic_energy": "O 75%, Ge 25%"}, {"frequency_cm-1": 520, "symmetry": "A1 (∥ c)", "relative_intensity": 9, "raman_active": true, "kinetic_energy": "Ge 53%, O 47%"}, {"frequency_cm-1": 525, "symmetry": "B2 (∥ b)", "relative_intensity": 5, "raman_active": true, "kinetic_energy": "O 68%, Ge 32%"}, {"frequency_cm-1": 564, "symmetry": "A1 (∥ c)", "relative_intensity": 10, "raman_active": true, "kinetic_energy": "O 57%, Ge 43%"}, {"frequency_cm-1": 566, "symmetry": "B2 (∥ b)", "relative_intensity": 21, "raman_active": true, "kinetic_energy": "O 66%, Ge 34%"}, {"frequency_cm-1": 576, "symmetry": "A2", "relative_intensity": null, "raman_active": true, "kinetic_energy": "O 66%, Ge 34%"}, {"frequency_cm-1": 837, "symmetry": "B1 (∥ a)", "relative_intensity": 2, "raman_active": true, "kinetic_energy": "O 89%", "motion": "stretches Ge–O"}, {"frequency_cm-1": 842, "symmetry": "A1 (∥ c)", "relative_intensity": 85, "raman_active": true, "kinetic_energy": "O 90%", "motion": "stretches Ge–O"}, {"frequency_cm-1": 850, "symmetry": "A2", "relative_intensity": null, "raman_active": true, "kinetic_energy": "O 89%", "motion": "stretches Ge–O"}, {"frequency_cm-1": 852, "symmetry": "B1 (∥ a)", "relative_intensity": 100, "raman_active": true, "kinetic_energy": "O 89%", "motion": "stretches Ge–O"}, {"frequency_cm-1": 879, "symmetry": "B2 (∥ b)", "relative_intensity": 70, "raman_active": true, "kinetic_energy": "O 90%", "motion": "stretches Ge–O"}, {"frequency_cm-1": 938, "symmetry": "A2", "relative_intensity": null, "raman_active": true, "kinetic_energy": "O 95%", "motion": "stretches Ge–O"}, {"frequency_cm-1": 983, "symmetry": "B2 (∥ b)", "relative_intensity": 8, "raman_active": true, "kinetic_energy": "O 95%", "motion": "stretches Ge–O"}, {"frequency_cm-1": 1002, "symmetry": "B1 (∥ a)", "relative_intensity": 5, "raman_active": true, "kinetic_energy": "O 92%", "motion": "stretches Ge–O"}]}, "structure": {"cell": {"a": 10.893, "b": 8.327, "c": 5.086}, "sites": [["Ge", "8c", 0.105, 0.139, 0], ["O", "4a", 0, 0, 0.1136], ["O", "4b", 0.25, 0.0585, 0.0655], ["O", "8c", 0.0853, 0.1785, 0.6659]], "relaxed_in": "r²SCAN", "starting_structure": "a calculated one from the Alexandria database"}, "ground_state": {"method": "r²SCAN", "program": "dft", "energy_above_hull_meV_per_atom": 96, "magnetic_order": "none"}, "notes_on_the_results": {"notes": ["The second strongest line, at 842 cm⁻¹, is 85% as strong as the strongest, so a small error could make them change places.", "The Born charges, as means over directions and each element's atoms, are 3.28 for Ge and −1.64 for O. A line's dipole needn't follow from the mean Born charges, since their principal values run from 2.66 to 3.83 for Ge and from −3.38 to −0.77 for O.", "The remaining notes are on the crystal's structure and ground state.", "The crystal lies 96 meV per atom above another structure of this formula, one from the Materials Project in space group P4_2/mnm."]}, "run_times": {"this_property": ["r²SCAN DFPT Γ-point phonons, permittivity and Born charges with their ground state (12 atoms, 45 k-points, further k-points of its own for the field's response): 14 s on 16 vCPUs (AMD EPYC)."]}}